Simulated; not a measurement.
{"material": "amorphous Ge₂₉As₁₂Te₅₉", "family": "infrared chalcogenide glasses", "design": {"base": "Te", "second": "Ge", "second_percent": 29, "third": "As", "third_percent": 12, "fourth": null, "fourth_percent": 0}, "nominal_atomic_percent": {"As": 12.0, "Ge": 29.0, "Te": 59.0}, "method": "A learned potential (a NEP) cooled 6 melts of about 100 atoms (starting temperature 1200 K) at 0.7 K/ps, under 0.3 GPa, and another, PET-MAD, annealed them. r²SCAN+rVV10 then relaxed each glass's atoms and volume at 0 K. The melts were cooled under a load, which was chosen to bring six trial glasses near their measured densities. So fast a quench leaves more disorder than a real glass has, and the composition may really crystallise or unmix. VASP then calculated the cells in r²SCAN+rVV10 at one k-point, without spin. A cell counts as relaxed if no force is over 0.15 eV/Å. A learned potential proposes how the ions follow a strain or a field, and directions in which it slides are pinned. That can leave one cell's modulus a fifth too high. The moduli are Voigt's averages, an upper bound. Neighbours are counted within 0.4 Å of the sum of their covalent radii but not across four-membered rings, and their means are over the atoms. The mean bond length averages each kind of bond's median. The formation energy is from the elements' crystals and molecules, whose runs had their own cutoff and k-meshes, with no correction. The electrons' responses are plain r²SCAN's. The spectrum is of independent electrons on a finer mesh, with the empty bands raised by HSE06's shift. Tauc's line is fitted where α is 100,000 to 400,000 per cm. The index is at 1550 nm, from that spectrum alone. The index leaves out the defects' absorption, below the Tauc gap or under 0.25 eV in r²SCAN. A nearly gapless cell's index can be a fifth from the others'.", "check_against_measurements": {"summary": "Against measurements on chalcogenide films and glasses, this method's mean error, and its root-mean-square error in a change, were: density 3% low and 4% (32 cases, and 1 with no value); Young's modulus 14% low and 20% (32 cases); index 7% high and 11% (18 cases); dielectric constant κ 4% high and 24% (8 cases, and 2 with no value); Tauc gap 22% low and 29% (27 cases). Over amorphous materials of all sorts, they were 1% high and 2% for 50 bond lengths, and 1% high and 13% for 53 coordination numbers. Between like materials the Tauc gap did no better than predicting no change. There were too few cases to judge dielectric constant κ. No formation energy or thermal conductivity was compared.", "properties": {"density": {"bar": "met", "least_change_taken_as_resolved": "10%"}, "Young's modulus": {"bar": "missed, with an error in a change of 20%, against a bar of 13% and 44% for predicting no change", "least_change_taken_as_resolved": "22%"}, "refractive index": {"bar": "missed, with an error in a change of 11%, against a bar of 3.5% and 22% for predicting no change", "least_change_taken_as_resolved": "13%"}, "mean bond length": {"bar": "missed, with an error in a change of 2.7% among films, against a bar of 2% and 22% for predicting no change", "least_change_taken_as_resolved": "4%"}, "mean coordination number": {"bar": "missed, with an error in a change of 13% (15% among films), against a bar of 10% and 69% for predicting no change", "least_change_taken_as_resolved": "17%"}}, "failed": {"Tauc gap, between like materials": "an error in a change of 29%, against a bar of 9% and 24% for predicting no change"}}, "remarks": ["Tauc's line is fitted to the cells' mean r²SCAN spectrum of independent electrons, raised by that much, where α is 100,000 to 400,000 cm⁻¹."], "caution": "Some of these results are doubtful; see the notes after them.", "density_g_per_cm3": {"mean": 5.359, "standard_error": 0.014, "cells": 6}, "youngs_modulus_gpa": {"mean": 22.504, "standard_error": 0.543, "cells": 6}, "refractive_index": {"mean": 4.235, "standard_error": 0.012, "cells": 4}, "static_dielectric_constant": {"mean": 24.8, "standard_error": 1.062, "cells": 3}, "tauc_gap_ev": {"mean": 0.716, "standard_error": 0.036, "cells": 4}, "mean_coordination": {"mean": 2.717, "standard_error": 0.013, "cells": 6}, "mean_bond_length_angstrom": {"mean": 2.643, "standard_error": 0.006, "cells": 6}, "formation_energy_ev_per_atom": {"mean": 0.062, "standard_error": 0.004, "cells": 6}, "reuss_lower_bound_on_youngs_modulus_gpa": 20.38, "neighbours": {"As": {"As": {"number": 0.583, "median_distance_angstrom": 2.513}, "Ge": {"number": 0.986, "median_distance_angstrom": 2.491}, "Te": {"number": 1.472, "median_distance_angstrom": 2.647}}, "Ge": {"As": {"number": 0.408, "median_distance_angstrom": 2.491}, "Ge": {"number": 0.218, "median_distance_angstrom": 2.55}, "Te": {"number": 3.011, "median_distance_angstrom": 2.644}}, "Te": {"As": {"number": 0.299, "median_distance_angstrom": 2.647}, "Ge": {"number": 1.48, "median_distance_angstrom": 2.644}, "Te": {"number": 0.418, "median_distance_angstrom": 2.836}}}, "spectrum": {"note": "Near and below the gap it includes the defect states that so fast a quench leaves.", "photon_energy_ev": [0.2, 0.7, 1.2, 1.7, 2.2, 2.7, 3.2, 3.7], "epsilon_2": [0.0, 1.372, 5.851, 11.603, 13.962, 14.668, 14.282, 13.24]}, "notes_on_the_results": {"remarks": ["Cell 4 gave no response to a field. Its gap in r²SCAN is under 0.25 eV, which is too narrow for a finite field.", "Cell 1's response to a field is kept, but is doubtful. Its gap in r²SCAN is under 0.25 eV on the spectrum's finer mesh, and defect levels often inflate such a cell's ε∞, which here is 14.3.", "Where a cell's gap on that mesh is over 0.25 eV, ε∞ is 14.7, 14.9.", "HSE06's highest filled and lowest empty levels at Γ, which may be a defect's, lie 0.57, 0.96, 0.83, 0.59 eV apart in the cells. It puts the six levels on each side of the gap 0.33 eV further apart, on average, than r²SCAN does.", "The cells' own indices are 4.218, 4.218, 4.258, 4.256, and those cells' mean density is 5.351 g/cm³.", "These cells' mean spectrum absorbs at the index's wavelength (α is about 20,000 cm⁻¹), so that figure is the real part."]}, "run_times": ["melt and quench on a learned NEP in LAMMPS, and an anneal on PET-MAD-S 1.6, 6 runs (100 atoms): 785 to 824 s each on 4 vCPUs (AMD EPYC).", "r²SCAN+rVV10 relaxation in VASP, 6 runs (100 atoms): 827 to 2,370 s each on 16 vCPUs (AMD EPYC, Intel Xeon).", "r²SCAN response to a field in VASP, 3 runs (100 atoms): 1,444 to 4,197 s each on 16 vCPUs (Intel Xeon).", "r²SCAN+rVV10 force constants in VASP, 3 runs (100 atoms): 592 to 845 s each on 16 vCPUs (AMD EPYC, Intel Xeon).", "r²SCAN+rVV10 elastic constants in VASP, 6 runs (100 atoms): 971 to 2,530 s each on 16 vCPUs (AMD EPYC, Intel Xeon).", "HSE06 levels in VASP, 4 runs (100 atoms): 169 to 253 s each on 16 vCPUs (AMD EPYC, Intel Xeon).", "r²SCAN optical spectrum in VASP, 4 runs (100 atoms): 366 to 1,021 s each on 16 vCPUs (AMD EPYC, Intel Xeon).", "r²SCAN response to a field in VASP, with no result: 94 s on 16 vCPUs (AMD EPYC)."]}